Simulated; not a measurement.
{"property": "migration barrier of a dopant or an impurity", "host": "GeO2", "host_structure": "rutile", "guest": "Au", "defect": "interstitial Au", "charge": 1, "unpaired_electrons": 0, "choice_of_charge": "A rough first look in r²SCAN tried the charges +3, +1 and −1. This one was taken as the lowest of those over part of the gap. It needn't be the stable one at a given Fermi level.", "definition": "The highest point of the lowest path that was found on which the guest can travel without end in at least one direction, counted from the defect's lowest form (a form is a relaxed local minimum), at a fixed charge and spin. As for diffusion in equilibrium, the path needn't pass through that form, though a guest that starts there has to get out of it first. The guest may take a host atom's site while that atom stays beside it (within 3.3 Å for the lowest form, unless the path has a lower one, and about 4.7 Å on the way, or 0.3 Å more in the larger cell). It leaves out the energy to form the defect, and any trapping at others.", "method": "Plane-wave PAW DFT in our DFT code, on the host's r²SCAN lattice, with the supercell fixed and all atoms free. Forms were relaxed from many starts and joined by climbing-image elastic bands, in r²SCAN at 420 eV, in 96 sites with one mean-value k-point. The search then went on from its low forms and hops in 288 sites with one mean-value k-point. In all it took 94 relaxations and 59 bands in r²SCAN. r²SCAN's barrier is from single points on the deciding structures, at 520 eV with 2×2×2 k-points. HSE06's adds to each of those the change from r²SCAN to HSE06 in the 96-site cell, where both relaxed the forms and the bands. HSE06 had no search of its own. The barrier has no spin polarisation. Single points at 420 eV, with the searches' k-points, then tested the lowest form and the highest saddle against r²SCAN's triplet and, if that lay under 2.5 eV above, against a start with opposite spins. Warnings about magnetism can come from those. A charged cell has a uniform background, and no correction, which would nearly cancel in a barrier. There is no zero-point, thermal, spin–orbit or added dispersion term.", "known_errors": "Against measured barriers of interstitials, r²SCAN missed 13 in covalent semiconductors, mostly silicon, by 0.11 eV on average (at worst 0.75 too low); 5 of H, Li and He in TiO₂, SnO₂ and In₂O₃ by 0.42 eV on average (at worst 1.15 too low); and 10 loosely measured ones, most in nitrides, by 0.43 eV on average (at worst 1.15 too low). HSE06 did about as well. None was of a halogen or in HfO₂, ZrO₂ or Al₂O₃, and a measured barrier can include trapping or be along a harder direction. The search can miss a lower form or path. A second one, with other random starts and twice the effort, moved 3 of 97 barriers by over 0.1 eV. VASP, on the same structures, came within 0.02 eV of 18 r²SCAN barriers of closed-shell defects in hosts with a gap, on average, and 0.11 at worst.", "migration_barrier_eV": {"r2SCAN": 0.36, "HSE06": 0.47}, "r2SCAN_barrier_is_for_travel": "along [0 0 1]", "directions": {"about": "These are r²SCAN's as relaxed, and those by extent count from form A. Directions and planes are in the conventional cell, and stand for their equivalents, which together may span more dimensions than one path does. All but the lowest had a lighter search, and so are upper bounds.", "r2SCAN_barriers_by_extent_of_travel_eV": {"along [0 0 1]": 0.36, "in all three dimensions": 1.3}}, "path": {"about": "Structures and energies here are r²SCAN's as relaxed, before the final single points, and energies count from form A. A letter stands for all of a form's copies by symmetry, and a hop may be taken either way. Up to five of the lowest forms are listed, with those on the path. Other atoms than those named may lie well off their sites.", "forms": {"A": {"r2SCAN_energy_eV": 0.0, "is": "Au between the sites. Nearest to the guest are 3 O at 2.02 to 2.07 Å, 1 O at 2.28 Å and 1 Ge at 2.30 Å."}, "B": {"r2SCAN_energy_eV": 0.2, "is": "Au between the sites. Nearest to the guest are 2 O at 1.97 to 2.04 Å, 1 Ge at 2.24 Å and 2 O at 2.26 to 2.28 Å."}}, "hops": [{"hop": 1, "between": ["A", "A"], "largest_moves": "Au by 2.1 Å", "r2SCAN_energies_along_it_eV": [0.0, 0.19, 0.2, 0.36, 0.22, 0.22, 0.11, 0.0], "is_the_highest": true}], "a_sequence_of_hops_that_repeats": [1], "at_the_highest_saddle": "Nearest to the guest are 4 O at 2.01 to 2.25 Å and 2 Ge at 2.33 to 2.40 Å."}, "r2SCAN_as_relaxed_by_sites_in_the_supercell_eV": {"96": 0.29, "288": 0.36, "96, for the larger cell's form and saddle": 0.29}, "structures": {"about": "The cells are the host's r²SCAN ones. The atoms are those within 4.5 Å of the guest, in Å from it, as r²SCAN relaxed them. The saddle needn't lie beside the lowest form.", "space_group": "P4_2/mnm (136)", "conventional_cell_ang": [[4.41, 0.0, 0.0], [0.0, 4.41, 0.0], [0.0, 0.0, 2.87]], "supercell_ang": [[8.821, 8.821, 8.609], [8.821, -8.821, -8.609], [-8.821, 8.821, -8.609]], "lowest_form": ["Au 0.00 0.00 0.00", "O -2.01 0.14 0.00", "O 1.01 -0.38 -1.77", "O 1.01 -0.38 1.77", "O 1.23 1.92 0.00", "Ge -0.44 -2.25 0.00", "Ge 2.16 1.06 -1.50", "Ge 2.16 1.06 1.50", "O -1.11 -2.11 -1.61", "O -1.11 -2.11 1.62", "O 1.26 -2.64 0.00", "O -1.04 2.36 -1.41", "O -1.04 2.36 1.41", "O 2.95 0.21 0.00", "Ge -2.53 1.09 -1.44", "Ge -2.53 1.09 1.45", "Ge -0.13 -1.13 -2.93", "Ge -0.13 -1.13 2.93", "O -1.54 0.18 -2.84", "O -1.54 0.18 2.84", "Ge -0.19 3.27 0.00", "O 1.22 1.93 -2.89", "O 1.22 1.93 2.89", "O -3.35 2.00 0.00", "O 1.17 -2.59 -2.88", "O 1.17 -2.59 2.88", "O -3.25 -2.50 0.00", "O -3.85 -0.29 -1.48", "O -3.85 -0.29 1.48", "O 3.39 -2.03 -1.44", "O 3.39 -2.03 1.45", "O -1.39 -4.00 0.00", "O 3.05 0.27 -2.94", "O 3.05 0.27 2.95", "Ge 2.13 -3.43 -1.48", "Ge 2.13 -3.43 1.48", "Ge -0.17 3.22 -2.86", "Ge -0.17 3.22 2.87", "O 0.67 4.09 -1.43", "O 0.67 4.09 1.44", "Ge 4.26 -1.18 0.00", "O 3.42 2.42 -1.44", "O 3.42 2.42 1.44", "O 0.70 -0.31 -4.37", "O 0.70 -0.31 4.37"], "highest_saddle": ["Au 0.00 0.00 0.00", "O -1.02 -1.43 -0.98", "O 1.89 -0.53 0.78", "O -1.29 1.53 0.92", "O 1.13 1.83 -0.65", "Ge 0.16 -2.18 0.82", "Ge -2.23 0.43 -0.75", "O -0.68 -1.05 2.24", "O 1.61 -0.51 -2.07", "O -1.18 1.26 -2.13", "Ge 2.66 0.36 -0.68", "Ge 0.23 2.75 0.81", "Ge 0.22 -1.95 -2.17", "O -2.85 -0.45 0.75", "O 1.09 1.73 2.17", "O 1.08 -2.74 -0.66", "Ge -2.02 0.42 2.23", "Ge 0.23 2.62 -2.11", "Ge 2.52 0.41 2.21", "O -1.18 -3.31 0.77", "O -0.63 3.48 -0.67", "O 3.38 1.29 0.76", "O 1.10 -2.73 2.23", "O -2.96 -0.42 -2.18", "O -0.63 -1.00 -3.57", "O -3.40 1.79 -0.68", "O 1.59 -0.48 3.61", "O -1.12 1.24 3.65", "O 1.07 1.71 -3.52", "O 3.89 -0.99 -0.69", "Ge 0.22 -1.81 3.65", "Ge -1.98 0.38 -3.57", "O 3.32 1.24 -2.12", "O -1.08 -3.37 -2.17", "O -0.57 3.55 2.26", "Ge 2.42 0.35 -3.53", "O -3.33 -2.72 -0.69", "O 1.61 3.97 0.77", "O -3.40 1.73 2.22", "Ge 0.25 2.58 3.64"]}, "warnings_in_any_run_including_those_set_aside": {"cutoff_below_recommended": "The cutoff of 420 eV is below the recommended 500 eV.", "changed_orbitals": "An atom's p, d or f electrons moved to other orbitals or atoms between two SCF runs.", "neb_electronic_states": "The barrier may be based on energies from two different electronic states.", "barrier_in_doubt": "The path is highest at an end point, so it has no barrier, to the accuracy of force_tolerance.", "neb_end_point": "The last end point is at least 0.153 eV higher than another geometry on the same side of the energy maximum, so the barrier from this end point is underestimated.", "lost_moment": "An atom or the cell lost its initial magnetic moment."}, "run_times": ["a first look at one charge, with several r²SCAN relaxations side by side, in our DFT code (97 atoms): 328 s on 16 vCPUs (AMD EPYC).", "a stretch of the search, which is many r²SCAN relaxations and elastic bands, in our DFT code, 4 runs (97 to 289 atoms): 537 to 6,380 s each on 16 vCPUs (AMD EPYC).", "r²SCAN single point, in our DFT code, 2 runs (97 atoms): 18 s each on 16 vCPUs (AMD EPYC).", "r²SCAN single point, at the higher cutoff and on the finer mesh, in our DFT code, 3 runs (289 atoms): 354 to 422 s each on 16 vCPUs (AMD EPYC).", "relaxations in r²SCAN and then in HSE06, in our DFT code, 2 runs (97 atoms): 81 to 122 s each on 16 vCPUs (AMD EPYC).", "elastic bands in r²SCAN and then in HSE06, with their ends' relaxations, in our DFT code (97 atoms): 654 s on 16 vCPUs (AMD EPYC).", "HSE06 single point, in our DFT code (97 atoms): 66 s on 16 vCPUs (AMD EPYC).", "r²SCAN single points that test a closed shell against spin-polarised states, in our DFT code (289 atoms): 754 s on 16 vCPUs (AMD EPYC).", "r²SCAN and HSE06 single points that test a closed shell against spin-polarised states, in our DFT code, 2 runs (97 atoms): 176 to 363 s each on 16 vCPUs (AMD EPYC)."]}